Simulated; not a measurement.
{"formula": "RhSbS3", "space_group": "Pnma", "property": "point defect", "of": {"defect": "S on Sb's site"}, "method": {"name": "DD-RSH-CAM supercell at one k-point, with the atoms held where r²SCAN left them after a search in PBEsol, and corrected for its size", "program": "VASP 6.6.1, with our DFT code for the band gap and the permittivities, our DFT code for the step to the valence-band top, and pydefect 0.10.1 for the correction", "known_error": "This sort of defect wasn't checked systematically, but donors' levels deeper than 0.1 eV were 0.4 eV from measured ones on average, and anion vacancies' 0.2 eV. Any check of this hybrid's levels against measurement, here or in the notes, used r²SCAN's step from the supercell's highest filled level to the valence-band top. None was repeated with the hybrid's own step, which is used here. That step is calculated in our DFT code, and is taken to be the same in VASP."}, "notes": ["Charges from +1 to −1 were calculated, in a supercell of 60 atoms whose images lie 9.5 Å apart. There, at one mean-value k-point, away from Γ, VASP relaxed eleven defect structures with PBEsol, and then, with r²SCAN, the best at each charge that the defect held. A relaxation stops, often at its first step in the second functional, once it is predicted to gain under 4 meV more in the first or 8 meV in the second, and that gain is counted. One that runs out of steps may have up to 50 meV left. The size correction (after Kumagai and Oba) uses a static permittivity of 17 to 46 by axis.", "Only the nearest neighbours are listed, so longer bonds may be left out."], "caution": "Some of these results are doubtful; see the notes after them.", "values": {"host_band_gap_eV": 1.17, "stable_charges": [1, -1], "further_charges_may_be_stable": true, "transition_levels": [{"charges": "+1/-1", "above_valence_band_eV": 0.09, "below_conduction_band_eV": 1.08}]}, "structure": {"cell": {"a": 8.754, "b": 3.666, "c": 12.498}, "sites": [["Rh", "4c", 0.1637, 0.25, 0.048], ["Sb", "4c", 0.0108, 0.25, 0.6697], ["S", "4c", 0.1745, 0.25, 0.4948], ["S", "4c", 0.2989, 0.25, 0.2109], ["S", "4c", 0.4952, 0.25, 0.6014]], "relaxed_in": "r²SCAN", "starting_structure": "a calculated one from the Alexandria database"}, "ground_state": {"method": "r²SCAN", "program": "our DFT code", "energy_above_hull_meV_per_atom": 12, "magnetic_order": "none"}, "notes_on_the_results": {"notes": ["VASP then ran DD-RSH-CAM on three of the defect's structures and on the perfect cell, with the atoms held. Those are the states that were stable in r²SCAN or might become so, and the hybrid hasn't tested any other charge. The valence-band top is the perfect cell's highest level, moved by DD-RSH-CAM's own step from its k-point to the true top, and the gap of 1.2 eV is DD-RSH-CAM's by our DFT code. These values leave out spin–orbit coupling, which hardly changes the ground state's gap. The step from the perfect cell's highest filled level to the valence-band top is 0.37 eV, by two DD-RSH-CAM runs in our DFT code on r²SCAN's structures: the perfect supercell at its one k-point, and the crystal's own cell on a k-mesh. Having only one k-point shifts that level, usually downwards through the exact exchange, and counting the step from it cancels that error. DD-RSH-CAM's share of exact exchange falls from 100% at short range to 7% at long range, which is the inverse of the crystal's electronic permittivity, and is half way between at 0.4 Å. Where a band edge is made of d levels whose shell isn't full, DD-RSH-CAM's gap can be far too wide: by 1 to 3 eV in the monoxides from MnO to NiO (Liu et al., 2020, J. Phys.: Condens. Matter 32, 015502). In our tests it is 0.7 eV too wide in TiO₂, whose shell is empty, and in LiCoO₂, whose cobalt has no moment, it is 6.5 eV where HSE06 gives 4.2.", "As the Fermi level rises through the gap, the defect's charge goes from +1 to −1. (+1/−1) lies 0.09 eV above the valence-band top and 1.08 eV below the conduction-band bottom. It takes more than one electron at once, but there the charge 0 lies 0.08 eV higher by a hydrogen-like estimate, so near that a negative U isn't shown.", "Counting from the valence-band top, the study from r²SCAN's energies, in HSE06's gap of 1.2 eV, has (+1/−1) at 0.26 eV. That puts (+1/−1) 0.99 eV below HSE06's conduction-band bottom.", "At a charge of +1, it has 4 S at 2.14 to 2.68 Å, where Sb had 4 S at 2.53 to 2.86 Å, and lies 0.5 Å off the site. At a charge of −1, it has 2 S at 2.08 to 2.11 Å, where Sb had 4 S at 2.53 to 2.86 Å (of which 2 S are now 3.14 to 3.31 Å away), and lies 0.5 Å off the site.", "At a charge of +1, DD-RSH-CAM leaves a force of 1.0 eV/Å, net of any in the perfect cell, on an atom, so that state might gain up to some tenths of an eV by relaxing.", "The level (+1/−1) lies so near the valence-band top that the charge +1 may not be stable.", "The remaining notes are on the crystal's structure and ground state.", "Without spin–orbit coupling, a narrow gap in r²SCAN of a compound of Sb, Te, Hg or Tl can be too wide as well as too narrow."]}, "run_times": {"this_property": ["Our DFT code, r²SCAN DFPT permittivity and Born charges with their ground state (20 atoms, 60 k-points, further k-points of its own for the field's response): 56 s on 16 vCPUs (AMD EPYC).", "Our DFT code, RPA@r²SCAN dielectric matrix at one q-point with its ground state (20 atoms, 3 k-points, 1,673 empty bands, 150 eV screening cutoff): 49 s on 16 vCPUs (AMD EPYC).", "Our DFT code, DD-RSH-CAM single point, 2 runs (20 atoms, 48 k-points): 1.8 to 3.0 min each on 32 vCPUs (Intel Xeon).", "Our DFT code, DD-RSH-CAM's screened stand-in single point with band energies (20 atoms, 48 k-points, bands at 6 k-points): 5.5 min on 32 vCPUs (Intel Xeon).", "Our DFT code, r²SCAN single point (20 atoms, 30 k-points): 11 s on 4 vCPUs (Intel Xeon).", "Our DFT code, HSE06 single point with band energies (20 atoms, 48 k-points, bands at 6 k-points): 90 s on 32 vCPUs (AMD EPYC).", "Our DFT code, HSE06 single point (20 atoms, 48 k-points): 70 s on 32 vCPUs (AMD EPYC).", "Our DFT code, r²SCAN single point with band energies (20 atoms, 48 k-points, bands at 4 k-points): 37 s on 4 vCPUs (Intel Xeon).", "Our DFT code, r²SCAN DFPT Γ-point phonons, permittivity and Born charges with their ground state (20 atoms, 60 k-points, further k-points of its own for the field's response): 1.9 min on 16 vCPUs (AMD EPYC).", "pydefect, finite-size charge corrections, 12 runs: 2 to 3 s each on 4 vCPUs, summing to 25 s.", "Our DFT code, DD-RSH-CAM single point of the perfect supercell for the step to the valence-band top (60 atoms, 1 k-point): 25 s on 16 vCPUs (Intel Xeon).", "Our DFT code, DD-RSH-CAM single point with band edges for the step to the valence-band top (20 atoms, 42 k-points): 34 s on 16 vCPUs (Intel Xeon).", "Its runs, timed or not, include those on the perfect crystal, and the semilocal search for the defect's structures."]}}